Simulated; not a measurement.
{"formula": "MgIr2Si", "space_group": "Fm-3m", "property": "Bader charges", "method": {"name": "r²SCAN, with Bader's analysis of the density", "program": "our DFT code", "known_error": "In our tests on over 100 crystals, our DFT code's and VASP's mean charges of an element differed by 0.01 e in the median, and by about 0.3 e at most, in perchlorates, where our DFT code's match a calculation with all the electrons."}, "notes": ["A Bader charge is not an oxidation state: in a salt it's usually smaller, and in an alloy it also counts how the atoms share the space.", "Our own script averages the atoms' charges, and gives any maximum of the density on a bond between two like atoms of a non-metal or metalloid to those atoms.", "Electrons between the atoms, as in an electride, count as an atom's unless the density has a maximum there.", "The values leave out spin–orbit coupling."], "caution": "The crystal's structure or ground state is in some doubt; see the notes after the results.", "values": {"mean_charges_e": {"Mg": 1.63, "Ir": -1.33, "Si": 1.03}, "mean_basin_volumes_Å3": {"Mg": 4.3, "Ir": 19.7, "Si": 9.7}}, "structure": {"cell": {"a": 5.978}, "sites": [["Mg", "4a", 0, 0, 0], ["Ir", "8c", 0.25, 0.25, 0.25], ["Si", "4b", 0.5, 0.5, 0.5]], "relaxed_in": "r²SCAN", "starting_structure": "a calculated one from the Open Quantum Materials Database"}, "ground_state": {"method": "r²SCAN", "program": "our DFT code", "energy_above_hull_meV_per_atom": 69, "magnetic_order": "none"}, "repeats": [{"of": "Bader's analysis", "report": ["The program critic2 divided VASP's r²SCAN density of our DFT code's structure among the atoms by Bader's method.", "Bader charges, in e, as each element's mean: Mg +1.57, Ir −1.32 and Si +1.07."]}], "notes_on_the_results": {"notes": ["The remaining notes are on the crystal's structure and ground state.", "Another structure of this formula, one from Alexandria in space group P4/mmm, lies 45 meV per atom below the crystal."]}, "run_times": {"this_property": ["Our DFT code, r²SCAN single point with Bader charges (4 atoms, 16×16×16 k-mesh): 12 s on 4 vCPUs (Intel Xeon)."]}}